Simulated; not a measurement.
{"formula": "MnTi3S6", "space_group": "R-3", "property": "magnetic moments under pressure", "method": {"name": "r²SCAN, from cells of slightly less and more volume with the shape and atoms relaxed, at 0 K", "program": "dft", "known_error": "In our tests of r²SCAN on three strongly magnetic metals, the net moment's fall with pressure was within 12% of the measured one in two of them, but three times too small in YFe₂, and in 29 crystals whose d ln m/d ln V was 1 or more, another meta-GGA found no magnetic order in half, and typically differed by a factor of two in the rest."}, "notes": ["The remaining notes are on the crystal's structure and ground state.", "Without a U, r²SCAN can turn an insulating sulfide or selenide with moments into a metal, as r²SCAN did GaV₄S₈ in our tests, though most such metals had no gap in HSE06 either.", "r²SCAN can give a metal moments that are too large, or that the real one lacks, and can choose the wrong order."], "values": {"log_moment_slope_with_log_volume": 1.84, "hydrostatic_bulk_modulus_GPa": 53.9}, "structure": {"cell": {"a": 5.954, "c": 17.903}, "sites": [["Mn", "3a", 0, 0, 0], ["Ti", "3b", 0, 0, 0.5], ["Ti", "6c", 0, 0, 0.1698], ["S", "18f", 0.0026, 0.3331, 0.0865]], "relaxed_in": "r²SCAN", "starting_structure": "a calculated one from the Alexandria database"}, "ground_state": {"method": "r²SCAN", "program": "dft", "energy_above_hull_meV_per_atom": 0, "magnetic_order": "ferrimagnetic"}, "notes_on_the_results": {"notes": ["With 2% less and more volume (steps of 0.02 in ln V), and the shape and atoms relaxed, in the same magnetic order, the pressure changes by +1.14 and −1.02 GPa, which is a bulk modulus of 53.9 GPa. Each 1% of volume changes a by 0.27% and c by 0.45%.", "The integral of the spin density's size, which is 0.60 μB per atom, changes by −3.38% when squeezed and by +3.99% when stretched, so d ln m/d ln V is 1.84. The net moment changes by +0.082 and −0.115 μB per formula unit."]}, "run_times": {"this_property": ["r²SCAN relaxation in a fixed cell, 5 runs (10 atoms, 648 k-points, spin-polarised): from 19 s (2 steps) to 31 s (3 steps) on 16 vCPUs (AMD EPYC), summing to 2.2 min."]}}